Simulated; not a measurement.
{"formula": "Sr2ZnPtO6", "space_group": "I4/m", "property": "band gap", "method": {"name": "HSE06, without phonons or spin–orbit coupling", "program": "The DFT code, with its own PAW data", "known_error": "In our one test on a magnet of a 4d or 5d metal HSE06's gap was about 2 eV wider than the measured one, and in 44 magnetic insulators of 3d metals it missed by 0.7 eV on average."}, "notes": ["HSE06 with spin–orbit coupling isn't set up here for magnets.", "Spin–orbit coupling, which is left out, may change this gap.", "The remaining notes are on the crystal's structure and ground state.", "Without a U, r²SCAN can turn an insulating oxide or halide with moments into a metal.", "The magnetic orders were compared without spin–orbit coupling, which is strong on Pt, and can change which is lowest.", "r²SCAN can give a metal moments that are too large, or that the real one lacks, and can choose the wrong order."], "caution": "Some of these results are doubtful; see the notes after them.", "values": {"band_gap_eV": 0.16, "gap_type": null, "least_direct_gap_eV": null, "band_gap_with_spin_orbit_eV": null, "sizes_of_the_largest_moments_within_atomic_spheres_μB": {"Pt": 0.74, "O": 0.18}}, "structure": {"cell": {"a": 5.529, "c": 8.111}, "sites": [["Sr", "4d", 0, 0.5, 0.25], ["Zn", "2a", 0, 0, 0], ["Pt", "2b", 0, 0, 0.5], ["O", "4e", 0, 0, 0.2579], ["O", "8h", 0.2083, 0.3026, 0]], "relaxed_in": "r²SCAN", "starting_structure": "a calculated one from the Open Quantum Materials Database"}, "ground_state": {"method": "r²SCAN", "program": "dft", "energy_above_hull_meV_per_atom": 34, "band_gap_eV": 0.0, "band_gap_with_spin_orbit_eV": 0.0, "magnetic_order": "ferromagnetic"}, "notes_on_the_results": {"notes": ["By itself the majority spin has a gap of 3.15 eV, and the minority spin one of 0.16.", "The band edges were sought over the whole zone, but the least direct gap wasn't.", "HSE06's state is the lowest that the DFT code found in a search among other orbitals, spin states and valences, in the ground state's cell and magnetic order.", "It lies 11 meV per atom below the state that HSE06 reaches without a search, which has no gap.", "Its electrons have less symmetry than the structure, which wasn't relaxed in that state.", "A distortion would probably widen the gap.", "The search can miss a lower state, and doesn't try orders of the charges or orbitals that need a larger cell.", "The gap is from a k-mesh of 125 points, and is 2% narrower on one of 343.", "HSE06 can hold up moments and open a false gap in a compound of a 4d or 5d metal that is really a metal, as many ruthenates and molybdates are.", "The remaining notes are on the crystal's structure and ground state.", "By the formula's charges, its Pt has four 5d electrons, and in an octahedron spin–orbit coupling usually leaves such an ion with no moment (J = 0). So the real crystal may well have no moments on Pt, and no order of them. In our tests K₂OsBr₆ and Ba₂YIrO₆ kept their moments even with the coupling, though both are really non-magnetic (Warzanowski et al., doi:10.1103/PhysRevB.108.125120, 2023; and Hammerath et al., arXiv:1707.06027, 2017)."]}, "run_times": {"this_property": ["HSE06 single point (10 atoms, 5×5×5 k-mesh, spin-polarised): 43 s on 16 vCPUs (Intel Xeon).", "HSE06 search for a lower state of the electrons (10 atoms, 5×5×5 k-mesh, spin-polarised): 10 min on 16 vCPUs (Intel Xeon).", "HSE06 single point with a search for the band edges (10 atoms, 5×5×5 k-mesh, spin-polarised): 38 s on 16 vCPUs (Intel Xeon).", "HSE06 single point with a search for the band edges, on a denser k-mesh (10 atoms, 7×7×7 k-mesh, spin-polarised): 2.5 min on 16 vCPUs (Intel Xeon).", "Together these used 3.7 vCPU-hours."]}}